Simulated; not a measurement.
{"formula": "Nb4Rh5Ir", "space_group": "P-1", "property": "optical response and colour of a metal", "method": {"name": "r²SCAN", "program": "dft", "known_error": "In our tests on 21 metals, its reflectance near 633 nm missed the measured one by 4 percentage points in the median, but by 19 to 28 in copper, TiN and AuAl₂, and in an earlier test by 38 in VN."}, "notes": ["The spectrum is that of independent particles, without local fields or spin–orbit coupling. The free electrons' damping isn't calculated, but taken as 0.1 eV. The transitions between bands are smeared by 0.1 eV, and their lifetimes, which would smooth peaks and dips, are left out.", "A reflectance is a flat surface's at normal incidence, and the colour is that of its mirror reflection in daylight. They and ε are means over polarisations. The film is free-standing and has that mean ε, and the sunlight is AM1.5G. The sphere is far smaller than the wavelength, and a value for a range is a mean over photon energy.", "The lowest plasmon is taken as the first energy at which ε₁ rises through zero with an ε₂ under 2, or under 5 if that zero is sharp. The strongest peak of energy loss can lie far higher. Over 8 eV ε₁ often grazes zero, so the plasmon can be many eV wide, and another zero could have counted. Its energy hasn't been tested against measurement."], "structure": {"cell": {"a": 4.778, "b": 5.537, "c": 6.318, "alpha": 76.39, "beta": 74.41, "gamma": 74.93}, "sites": [["Nb", "2i", 0.1932, 0.8136, 0.6202], ["Nb", "2i", 0.3745, 0.6173, 0.1935], ["Rh", "1a", 0, 0, 0], ["Rh", "2i", 0.2122, 0.3077, 0.5978], ["Rh", "2i", 0.3941, 0.0992, 0.2051], ["Ir", "1c", 0, 0.5, 0]], "relaxed_in": "r²SCAN", "starting_structure": "a calculated one from the Alexandria database"}, "values": {"unscreened_plasma_energy_of_free_electrons_eV": 3.79, "least_unscreened_plasma_energy_over_polarisations_eV": 3.39, "polarisation_of_plasmon_and_onset": "in the direction in which the crystal conducts best", "lowest_plasmon_eV": 10.08, "interband_onset_eV": null, "reflectance_percent": {"450 nm": 60, "550 nm": 60, "633 nm": 61, "650 nm": 61}, "permittivity_at_633_nm": {"ε1": 1.7, "ε2": 33}, "interband_ε2": {"0.5 eV": 111, "0.75 eV": 71, "1 eV": 59, "1.25 eV": 47, "1.5 eV": 41, "2 eV": 33, "3 eV": 25, "5 eV": 13}, "colour_CIELAB": {"L*": 82, "a*": 0, "b*": 0, "C*": 0}, "sunlight_absorbed_by_an_opaque_piece_percent": 35, "daylight_through_a_10_nm_film_percent": 13, "width_of_hyperbolic_range_eV": 0.0, "absorption_of_a_small_sphere_in_water_um2_per_um3": {"400 to 700 nm": 8.8, "700 to 1350 nm": 3.3}, "mean_interband_ε2_from_800_to_2500_nm": 61}, "ground_state": {"method": "r²SCAN", "program": "dft", "energy_above_hull_meV_per_atom": 46, "magnetic_order": "none"}, "notes_on_the_results": {"notes": ["The free electrons' plasma energy is 3.79 eV (4.3 nearly perpendicular to the ac plane, 3.7 at 21° from c and 3.4 at 37° from a). The plasmon is given for light polarised in the direction in which the crystal conducts best. That polarisation's ε₁ first rises through zero at 1.19 eV, but with an ε₂ of 47 that is too damped to count as a plasmon. The lowest zero that is sharp, or has little loss, is the plasmon at 10.08 eV.", "For light polarised in the direction in which the crystal conducts best, the ε₂ of the transitions between bands is already over 1 at 0.3 eV, the lowest energy that is looked at, so no onset is given. A clear window, in which it stays under 1 just above the plasmon, is looked for only where the plasmon lies under 5 eV.", "At 633 nm, depending on the polarisation, the reflectance runs from 58 to 62%, a contrast of 4 points.", "The absorption of a small sphere of it in water has no strong, clear peak between 0.5 and 5 eV, but rises to 37 μm² per μm³ by 5 eV. The sphere's plasmon needs ε₁ near −3.5 and a small ε₂.", "From 2.07 eV to 3.61 eV, ε₁ is negative for one polarisation and positive for another, and that is the widest of several such stretches. But to count as hyperbolic it has to be larger in size than ε₂ in both, and no such range is 0.05 eV wide. Within that stretch it comes nearest at 2.52 eV, where ε is −5.0 + 31i at 17° from c and 4.3 + 26i at 37° from a."]}, "run_times": {"this_property": ["r²SCAN single point with independent-particle optics (10 atoms, 378 k-points, 176 bands, k·p interpolation between the k-points): 80 s on 16 vCPUs (AMD EPYC)."]}}